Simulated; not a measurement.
{"formula": "SrTa2O6", "space_group": "Pnma", "property": "an insulator's gap by self-consistent GW, with excitons in the screening", "method": {"name": "QSGW with the vertex, starting from the crystal as relaxed in r²SCAN", "program": "VASP 6.6.1; our DFT code", "as_run": ["QSGW with the vertex, by VASP on top of our DFT code's G₀W₀, on the structure that r²SCAN relaxed in our DFT code, without spin–orbit coupling or phonons. Starting from HSE06, the levels and orbitals are iterated in both G and the screening, first plainly and then with the attraction between electrons and holes in the screening."], "by_quantity": ["band gap, least direct gap: QSGW with the vertex"], "in_general": "Quasiparticle self-consistent GW, with a vertex that adds the attraction between electrons and holes to its screening, and so removes most of plain QSGW's excess. A like method missed measured gaps by 0.3 eV on average over 101 crystals (Großmann and colleagues, 2025). Spin–orbit coupling and phonons, which both narrow gaps, are left out. Our DFT code calculates the first step and VASP the further cycles. Our own scripts extrapolate the first step in plane waves and k-points, add the cycles' change, corrected for their coarse mesh, and interpolate onto denser bands.", "caveats": ["The vertex's step is from 4 k-points, with 108 filled bands and 23 empty ones. The numerical error is about ±0.50 eV, its largest part from the vertex's bands and cycles."]}, "notes": ["QSGW with the vertex, by VASP on top of our DFT code's G₀W₀, on the structure that r²SCAN relaxed in our DFT code, without spin–orbit coupling or phonons. Starting from HSE06, the levels and orbitals are iterated in both G and the screening, first plainly and then with the attraction between electrons and holes in the screening.", "The attraction between electrons and holes makes the electrons screen more strongly, and that is what narrows the gap."], "structure": {"cell": {"a": 11.044, "b": 7.638, "c": 5.625}, "sites": [["Sr", "4c", 0.0394, 0.25, 0.0378], ["Ta", "8d", 0.1426, 0.5043, 0.5354], ["O", "4c", 0.1461, 0.25, 0.4695], ["O", "4c", 0.3702, 0.25, 0.1384], ["O", "8d", 0.0242, 0.5337, 0.2819], ["O", "8d", 0.2134, 0.0489, 0.859]], "relaxed_in": "r²SCAN", "starting_structure": "a measured one from the Crystallography Open Database"}, "values": {"band_gap_by_QSGW_with_the_vertex_in_eV": 6.29, "least_direct_gap_by_QSGW_with_the_vertex_in_eV": 6.29}, "notes_on_the_results": {"notes": ["Band gap by QSGW with the vertex: 6.29 eV, direct, at Γ. Other k-points, in another valley or along a flat band, lie so near an edge in energy that whether the gap is direct is too close to tell. Taken at face value, the valence band is 0.02 eV lower at a point near k = (0.33, 0.17, 0.08) than at Γ. Here k is in the reciprocal axes of the conventional cell.", "Between the two edge states HSE06 gives a gap of 4.86 eV, one step of GW from it gives 5.68, QSGW gives 6.49 and QSGW with the vertex gives 6.29.", "Spin–orbit coupling narrows r²SCAN's gap by 0.03 eV, which isn't included."], "on_the_method": {"uncertainty_of_the_calculation": {"band gap": "0.5 eV"}}}, "run_times": {"this_calculation": ["Our DFT code, G₀W₀@HSE06 quasiparticle energies with their ground state (36 atoms, 8 k-points, 1,221 bands, 100 eV screening cutoff): 67 s on 16 vCPUs (AMD EPYC).", "Our DFT code, G₀W₀@HSE06 quasiparticle energies with their ground state (36 atoms, 16 k-points, 1,221 bands, 100 eV screening cutoff): 1.9 min on 60 vCPUs (AMD EPYC).", "Our DFT code, G₀W₀@r²SCAN quasiparticle energies with their ground state, 2 runs (36 atoms, 2 k-points): 45 s (1,221 bands, 100 eV screening cutoff) and 84 s (1,359 bands, 105 eV screening cutoff) on 4 vCPUs (AMD EPYC).", "Our DFT code, G₀W₀@r²SCAN quasiparticle energies with their ground state (36 atoms, 2 k-points, 2,484 bands, 165 eV screening cutoff): 4.0 min on 16 vCPUs (Intel Xeon).", "Our DFT code, G₀W₀@r²SCAN quasiparticle energies with their ground state (36 atoms, 2 k-points, 4,717 bands, 260 eV screening cutoff): 3.9 min on 60 vCPUs (AMD EPYC).", "Our DFT code, r²SCAN single point with band energies, 2 runs (36 atoms, 24 k-points): 15 s (bands at 1 k-point) and 19 s (bands at 2 k-points) on 4 vCPUs (AMD EPYC).", "Our DFT code, r²SCAN+SOC single point with band energies (36 atoms, 24 k-points, with a search for the band edges over many further k-points): 36 s on 16 vCPUs (AMD EPYC)."]}}